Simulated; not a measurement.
{"formula": "SrAg2InSe4", "space_group": "I-42m", "property": "electric field gradients and quadrupole couplings", "method": {"name": "r²SCAN+rVV10", "program": "dft", "known_error": "In our tests on 74 crystals, 83 quadrupole couplings of various elements lay typically 10% from the measured ones, and within 25% four times in five, though small ones can be far off."}, "notes": ["The gradients are for atoms at rest. Vzz is the tensor's principal value of largest size. A coupling is the size of eQVzz/h, for the isotope's tabulated quadrupole moment Q (Stone, IAEA, INDC(NDS)-0833, 2021).", "Spin–orbit coupling is left out, which can move the gradients at and beside In. In our tests it moved some heavy elements' by next to nothing, and Bi's in Bi₂Se₃ by over half."], "caution": "Some of these results are doubtful; see the notes after them.", "values": {"sites": {"Ag": {"Vzz_1e21_V_per_m2": 11.3, "asymmetry": 0.0}, "Sr": {"Vzz_1e21_V_per_m2": -2.78, "asymmetry": 0.0, "isotope": "87Sr", "quadrupole_coupling_size_MHz": 20.5, "highest_NQR_line_MHz": 3.42}, "In": {"Vzz_1e21_V_per_m2": -1.18, "asymmetry": 0.0, "Vzz_axis": "along c", "isotope": "115In", "quadrupole_coupling_size_MHz": 22.0, "highest_NQR_line_MHz": 3.67}, "Se": {"Vzz_1e21_V_per_m2": -24.3, "asymmetry": 0.18}}}, "structure": {"cell": {"a": 7.242, "c": 7.791}, "sites": [["Ag", "4d", 0, 0.5, 0.25], ["Sr", "2a", 0, 0, 0], ["In", "2b", 0, 0, 0.5], ["Se", "8i", 0.2061, 0.2061, 0.3042]], "relaxed_in": "r²SCAN+rVV10", "starting_structure": "a calculated one from the Alexandria database"}, "ground_state": {"method": "r²SCAN+rVV10", "program": "dft", "energy_above_hull_meV_per_atom": 28, "magnetic_order": "none"}, "notes_on_the_results": {"notes": ["By Löwdin's projections, In's p orbital along the axis of Vzz holds 0.56 electrons, and the two across it 0.54 each on average. These counts move charge from anions to cations, so they compare only between sites with like neighbours, and to about 0.03 electron. In our tests an imbalance of under 0.2 electron followed the gradient poorly.", "At Ag, Sr and Se, a coarser mesh of k-points may change the gradient by up to a quarter, or by 0.04 × 10²¹ V/m² where it is small."]}, "run_times": {"this_property": ["r²SCAN+rVV10 single point with electric field gradients, 2 runs (8 atoms): 13 s (10×10×10 k-mesh) and 18 s (1,944 k-points) on 16 vCPUs (AMD EPYC).", "r²SCAN+rVV10 single point (8 atoms, 8×8×8 k-mesh): 30 s on 4 vCPUs (AMD EPYC).", "Together these used 10 vCPU-minutes."]}}